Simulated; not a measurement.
{"film": "amorphous In–Ga oxide (In:Ga = 1:1)", "defect": "one added H", "method": "Plane-wave PAW DFT in VASP 6.6.1, with the potentials In_d, Ga_d_GW, Zn, O and H, at 450 eV, in a periodic amorphous cell of about 72 metal atoms, made self-consistent at the one k-point (¼, ¼, ¼). Each run begins with a rough one in PBEsol, which in a charged cell gives a BRMIX warning, as it starts from neutral atoms. Every run is a single point at a structure that r²SCAN relaxed in our DFT code, in a cell that a learned potential had quenched. A defect's structure is a minimum from a search about one site. It needn't be the lowest there, nor its charge the stable one. The cell has one defect for about 100 O, and a uniform background cancels any charge. Its O are matched to the perfect film's by the least movement, which also names any vacant site, and a distance from the defect is from the nearest of that site and its H. r²SCAN and LAK are meta-GGAs, and HSE06 is a screened hybrid. A quadrupole coupling, as NMR sees it, is C_Q = eQV_zz/h, where V_zz is the largest principal value in size of the electric field gradient at the nucleus, with the atoms at rest and no spin. η is that tensor's asymmetry, from 0 to 1, and near 1 the sign of C_Q means little. Q is 2.85783 for ²H, −25.58 for ¹⁷O, 772 for ¹¹⁵In, 107 for ⁷¹Ga and 122 for ⁶⁷Zn, in mb (Pyykkö, Mol. Phys. 116, 1328, 2018), the last good to 8%. The cores are frozen, so their polarisation is left out. The atoms described are any H, any hydroxyl's O, the nearest metal to any H on metal and, where electrons are trapped, the nearby metal or pair of metals whose spheres gain most s electrons in r²SCAN. Beside an H, those must also match the metals that hold the electrons in our DFT code. If that leaves no O or no metal, the most changed one is added, which is that within 4 Å whose 1s level the defect moves most, up or down. In, Ga and Zn count as bonded to O within 2.65, 2.35 and 2.5 Å, and to H within 2.45, 2.2 and 2.25, and H to O within 1.3.", "film's_making": "The film is modelled by 8 cubic, periodic and stoichiometric cells of 180 atoms, with no surface and no hydrogen of their own. A learned potential cooled each from a melt, at 10 K/ps from 1,900 to 700 K, at no pressure. r²SCAN relaxed the cells to zero pressure, though a cube keeps a shear stress of about 1 GPa, and aged them: it put a vacancy (neutral, and +2) or a proton at each O, or a hydride beside each metal atom, relaxed, undid that and relaxed again, and kept any form that was over 0.04 eV lower with no O–O or metal–metal bond. A wider search can still find lower ones. A sputtered or ALD film isn't made so, and its structure may differ.", "known_errors": "Against PySCF's r²SCAN with all electrons in 11 small molecules, the gradients at In, Ga and Zn were on average 10 to 12% too small with the usual potentials, and 2 to 4% with semicore ones, which free the next s and p shells. With either they were about 4% too small at O, and 3% too large at H. In four cells of amorphous InGaZnO₄, semicore potentials raised In's by 10%, Ga's by 9% and Zn's by 4%. No value here is corrected for that. In five defects' cells with the usual potentials, a cutoff of 600 eV or four k-points moved an element's in r²SCAN by under 1% on average. No larger cell was tried, and no second code has repeated a film.", "lab_check": "Against seven measured couplings of Zn, Ga and O in crystalline oxides and hydroxides, r²SCAN's median miss was 20%, which misses our bar of 15%, LAK's 20% and HSE06's 18%. r²SCAN's were 20 to 26% too small at three Ga, 43% at the one Zn, and up to 17% too large at three O. With semicore potentials, which we tried afterwards, its median miss was 18%. We found none at In or H, or in a film.", "series": "Quadrupole couplings: added H atoms in amorphous In–Ga oxide (In:Ga = 1:1)", "cell": {"name": "cell 7, site 133", "atoms_with_no_defect": "In36 Ga36 O108", "side_Å": 13.26, "film's_density_g/cm³": 6.02}, "charge": "−1", "hydrogen_is": "H on metal", "atoms_within_4_Å_of_the_defect_or_described_below,_by_their_numbers_in_this_cell,_xyz_in_Å": "H 180: 0.00 0.00 0.00; In 1: 0.82 -0.77 1.25; O 146: -0.55 -1.46 -1.99; O 141: -1.14 1.78 1.56; O 178: -2.55 -0.56 0.41; Ga 70: -2.35 1.37 0.18; O 157: 1.63 0.90 -2.08; In 28: -0.33 0.50 -2.74; Ga 69: -1.99 -1.82 -0.89; O 108: 1.41 2.45 0.25; O 133: -2.21 0.87 -1.71; O 150: 1.18 -2.76 0.67; O 147: 2.79 -0.23 1.51; Ga 43: 0.26 3.00 1.49; O 83: 0.25 -1.04 3.26; Ga 59: 2.76 -0.44 -2.54; In 10: 3.28 1.71 0.79; O 90: 3.20 -1.67 -1.23; O 123: -1.94 -3.37 0.12; In 16: 1.56 3.05 -1.86; O 170: -0.37 2.74 -2.77", "about_this_form": ["This form came from a search for H on metal, which usually isn't the lowest at this charge: in r²SCAN a hydroxyl beside a metal–metal bond is often lower."], "nuclei": [{"nucleus": "²H of atom 180", "is": "an H on metal", "neighbours_(and_how_many_O_each_metal_has)": "In at 1.68 Å (3 O); nearest O at 2.53 and 2.63 Å", "C_Q_MHz": {"r²SCAN": 0.076, "LAK": 0.08, "HSE06": 0.077}, "η": {"r²SCAN": 0.01, "LAK": 0.01, "HSE06": 0.01}}, {"nucleus": "¹⁷O of atom 133", "is": "the most changed O within 4 Å", "neighbours_(and_how_many_O_each_metal_has)": "Ga at 1.96 Å (5 O), In at 2.17 Å (5 O), In at 2.19 Å (5 O), In at 2.37 Å (6 O)", "from_the_defect_Å": 2.93, "in_the_perfect_film": "Ga at 1.93 Å (5 O), In at 2.12 Å (5 O), In at 2.20 Å (6 O), In at 2.33 Å (6 O)", "moved_from_there_Å": 0.21, "in_the_perfect_film_in_r²SCAN": {"C_Q_MHz": 2.91, "η": 0.58}, "C_Q_MHz": {"r²SCAN": 3.63, "LAK": 3.57, "HSE06": 3.67}, "η": {"r²SCAN": 0.53, "LAK": 0.51, "HSE06": 0.58}}, {"nucleus": "¹¹⁵In of atom 1", "is": "the nearest metal to an H on metal", "neighbours": "O at 2.06, 2.10 and 2.10 Å; H at 1.68 Å; nearest metal Ga at 3.39 Å", "from_the_defect_Å": 1.68, "in_the_perfect_film": "O at 2.04, 2.05, 2.11 and 2.11 Å; nearest metal Ga at 3.36 Å", "moved_from_there_Å": 0.17, "in_the_perfect_film_in_r²SCAN": {"C_Q_MHz": -322, "η": 0.46}, "C_Q_MHz": {"r²SCAN": -448, "LAK": -439, "HSE06": -467}, "η": {"r²SCAN": 0.18, "LAK": 0.18, "HSE06": 0.19}}], "other_atoms_within_4_Å": {"columns": "the atom (and its neighbours), its distance from the defect in Å, C_Q in MHz in the perfect film in r²SCAN, the same here in r²SCAN, LAK and HSE06, and η here in r²SCAN", "rows": ["O 146 (In2Ga) 2.53 4.16 5.25 4.93 5.47 0.80", "O 141 (InGa2) 2.63 3.72 4.49 4.22 4.68 0.76", "O 178 (Ga3, was InGa2) 2.65 5.71 -4.51 -4.29 4.70 1.00", "Ga 70 (5 O) 2.73 12.7 16.0 16.1 16.5 0.27", "O 157 (In2Ga) 2.79 4.39 4.97 4.56 5.23 0.45", "In 28 (5 O) 2.80 159 161 158 168 0.81", "Ga 69 (4 O) 2.84 22.2 -12.6 -12.8 -13.2 0.61", "O 108 (In2Ga) 2.84 4.75 6.09 5.75 6.26 0.22", "O 150 (InGa2) 3.07 5.61 5.52 5.12 5.76 0.40", "O 147 (In2Ga) 3.18 6.48 5.82 5.39 6.08 0.51", "Ga 43 (4 O) 3.36 -19.2 -17.9 -18.0 -18.6 0.44", "O 83 (InGa2) 3.43 6.15 6.38 6.02 6.59 0.22", "Ga 59 (4 O) 3.78 17.9 17.6 17.6 18.2 0.53", "In 10 (5 O) 3.78 166 143 143 150 0.65", "O 90 (InGa2) 3.81 5.36 5.26 4.89 5.47 0.68", "O 123 (InGa2) 3.89 4.01 3.96 3.72 4.14 0.53", "In 16 (6 O) 3.90 128 134 131 143 0.49", "O 170 (In4) 3.91 -2.79 -2.64 -2.39 -2.80 0.18"]}, "run_times": ["r²SCAN ground state, with core levels and field gradients, in VASP, 2 runs (180 to 181 atoms): 651 to 663 s each on 16 vCPUs (AMD EPYC).", "LAK ground state, with core levels and field gradients, in VASP (181 atoms): 1,228 s on 16 vCPUs (AMD EPYC).", "HSE06 ground state, with core levels and field gradients, in VASP (181 atoms): 3,407 s on 16 vCPUs (AMD EPYC)."]}